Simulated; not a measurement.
{"formula": "Ba3MoN3", "space_group": "P6_3/m", "property": "surface energy and work function", "of": {"face": "(1 0 -1 0)", "termination": "Ba, with N at 0.24 Å beneath it as cut"}, "method": {"name": "r²SCAN+rVV10 on a slab", "program": "dft", "known_error": "In our r²SCAN tests, work functions were 0.2 eV too low on average and up to 0.7 (37 faces of 16 crystals), and five elements' mean surface energies within 21% of measurement; compounds' are untested."}, "notes": ["The surface stress is rough: in our test on one face of a metal, it went from 0.8 to 1.9 N/m with the mesh and the thickness.", "The cut breaks 12.9 Ba–N (2.94 to 3.09 Å) bonds per nm², for the two new faces together.", "The slab is bare and stoichiometric. A learned potential (PET-OMat) chose its cut and starting positions, from which r²SCAN+rVV10 relaxed it. A reconstruction may have been missed, and no other thickness was tried."], "caution": "The crystal's structure or ground state is in some doubt; see the notes after the results.", "structure": {"cell": {"a": 8.363, "c": 5.556}, "sites": [["Ba", "6h", 0.3564, 0.091, 0.25], ["Mo", "2c", "1/3", "2/3", 0.25], ["N", "6h", 0.1235, 0.6862, 0.25]], "relaxed_in": "r²SCAN+rVV10", "starting_structure": "a calculated one from the Materials Project", "slab": {"atoms": 28, "thickness_A": 14.5, "surface_cell": {"a": 5.56, "b": 8.36, "gamma": 90.0}}}, "values": {"surface_energy_J_per_m2": 0.73, "work_function_eV": 2.42, "tensile_surface_stress_averaged_over_directions_N_per_m": 0.7, "outer_atoms_move_out_from_slab_middle_A": {"Ba": 0.0}}, "ground_state": {"method": "r²SCAN+rVV10", "program": "dft", "energy_above_hull_meV_per_atom": 17, "magnetic_order": "none"}, "notes_on_the_results": {"notes": ["The remaining notes are on the crystal's structure and ground state.", "The ground state's bands, in r²SCAN+rVV10, touch or overlap only slightly, and that functional can close a real gap."]}, "run_times": {"this_property": ["The learned potential PET-OMat, first guess at the structure, which DFT may not use (14 atoms): 14 s on 4 vCPUs (AMD EPYC).", "The learned potential PET-OMat, screening and relaxations of candidate slabs, 3 runs (at most 128 atoms): from 88 s (1 face) to 12 min (14 faces) on 16 vCPUs (AMD EPYC), summing to 15 min.", "r²SCAN+rVV10 relaxation in a fixed cell, 3 runs (cell with vacuum): from 3.5 min (28 atoms, 25 k-points, 6 steps) to 10 min (42 atoms, 20 k-points, 7 steps) on 16 vCPUs (AMD EPYC), summing to 17 min.", "r²SCAN+rVV10 single point, 6 runs: from 8 s (14 atoms, 588 k-points) to 2.5 min (42 atoms, 42 k-points, cell with vacuum) on 16 vCPUs (AMD EPYC), summing to 5.0 min.", "r²SCAN+rVV10 single point with band energies (28 atoms, 49 k-points, bands at 8 k-points, cell with vacuum): 32 s on 16 vCPUs (AMD EPYC).", "Together these used 10 vCPU-hours.", "These runs were for 3 cuts of its faces together."]}}